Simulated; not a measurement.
{"formula": "BaGeF6", "space_group": "R-3m", "property": "point defect", "of": {"defect": "As on Ge's site"}, "method": {"name": "HSE06 supercell at one k-point, with the atoms held where r²SCAN left them after a search in PBEsol, and corrected for its size", "program": "VASP 6.6.1, with our DFT code for the band gap and the permittivities, and pydefect 0.10.1 for the correction", "known_error": "Twenty donors' levels were 0.13 eV from measured ones on average, but the eight deeper than 0.1 eV were 0.3 off and the worst 1.2."}, "notes": ["Charges from +1 to −1 were calculated, in a supercell of 64 atoms whose images lie 9.7 Å apart. There, at one mean-value k-point, away from Γ, VASP relaxed ten defect structures with PBEsol, and then, with r²SCAN, the best at each charge that the defect held. A relaxation stops, often at its first step in the second functional, once it is predicted to gain under 4 meV more in the first or 8 meV in the second, and that gain is counted. One that runs out of steps may have up to 50 meV left. The size correction (after Kumagai and Oba) uses a static permittivity of 7.4 to 7.7 by axis.", "Only the nearest neighbours are listed, so longer bonds may be left out.", "The remaining notes are on the crystal's structure and ground state.", "The gap of a halide in r²SCAN is typically 25 to 35% too narrow, by our tests."], "caution": "Some of these results are doubtful; see the notes after them.", "values": {"host_band_gap_eV": 8.56, "stable_charges": [1, -1], "transition_levels": [{"charges": "+1/-1", "above_valence_band_eV": 5.31, "below_conduction_band_eV": 3.26}]}, "structure": {"cell": {"a": 7.341, "c": 7.107}, "sites": [["Ba", "3a", 0, 0, 0], ["Ge", "3b", 0, 0, 0.5], ["F", "18h", 0.1137, 0.8863, 0.6515]], "relaxed_in": "r²SCAN", "starting_structure": "a measured one from the Crystallography Open Database"}, "ground_state": {"method": "r²SCAN", "program": "our DFT code", "energy_above_hull_meV_per_atom": 0, "magnetic_order": "none"}, "notes_on_the_results": {"notes": ["VASP then ran HSE06 on three of the defect's structures and on the perfect cell, with the atoms held. Those are the states that were stable in r²SCAN or might become so, and the hybrid hasn't tested any other charge. The valence-band top is the perfect cell's highest level, moved by r²SCAN's step from its k-point to the true top, and the gap of 8.6 eV is HSE06's by our DFT code.", "As the Fermi level rises through the gap, the defect's charge goes from +1 to −1. (+1/−1) lies 5.31 eV above the valence-band top and 3.26 eV below the conduction-band bottom. It takes more than one electron at once (negative U), and there the charge 0 lies 0.24 eV higher.", "Counting from the valence-band top, the study from r²SCAN's energies, in the same gap, has (+1/−1) at 5.25 eV.", "At a charge of +1, it has 6 F at 1.75 Å, where Ge had 6 F at 1.80 Å. At a charge of −1, it has 6 F at 2.01 to 2.07 Å, where Ge had 6 F at 1.80 Å.", "HSE06 often makes so wide a gap too narrow, by a few tenths of an eV or, in the widest, by over 2 eV, so levels may lie further from one edge or both than is given, and one just inside the true gap may be missed."]}, "run_times": {"this_property": ["Our DFT code, r²SCAN single point (8 atoms, 100 k-points): 8 s on 4 vCPUs (AMD EPYC).", "Our DFT code, HSE06 single point (8 atoms, 54 k-points): 12 s on 16 vCPUs (AMD EPYC).", "Our DFT code, r²SCAN single point with band energies (8 atoms, 160 k-points, bands at 4 k-points): 9 s on 4 vCPUs (AMD EPYC).", "Our DFT code, r²SCAN DFPT Γ-point phonons, permittivity and Born charges with their ground state (8 atoms, 100 k-points, further k-points of its own for the field's response): 12 s on 16 vCPUs (AMD EPYC).", "pydefect, finite-size charge corrections, 11 runs: 2 to 3 s each on 4 vCPUs (AMD EPYC), summing to 31 s.", "Its runs, timed or not, include those on the perfect crystal, and the semilocal search for the defect's structures."]}}